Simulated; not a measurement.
{"formula": "ZrPd2", "space_group": "I4/mmm", "property": "electron–phonon coupling and superconductivity", "method": {"name": "Harmonic phonons and their coupling to the electrons by linear response in r²SCAN, without spin–orbit coupling, and then the isotropic Eliashberg equations, with an assumed μ* of 0.13, the conventional value (arXiv:cond-mat/9604124), which we take at the phonons' root mean square energy", "program": "dft", "known_error": "In our tests on 39 superconductors it gave 0.3 to 5.5 times the measured transition temperature, and typically 1.3 times, on 20 its λ was typically 1.5 times the value inferred from experiment, and a few metals that hardly superconduct, or don't, got transitions of up to 12 K."}, "notes": ["The mesh of phonons stands for a supercell 13 Å wide. The electrons' smearing of 0.4 eV, with which the phonons were calculated, can hide a weak charge-density wave. For the sums over the Fermi surface, the phonons and their coupling were interpolated onto a much denser mesh.", "A transition temperature of zero means that none was found down to 0.1 K."], "values": {"electron_phonon_coupling_lambda": 0.3, "lambda_by_the_element_that_moves": {"Zr": 0.08, "Pd": 0.22}, "three_lowest_branches_share_of_lambda_percent": 49, "most_strongly_coupled_share_of_the_zone_that_gives_half_of_lambda_percent": 34, "superconducting_temperature_K": 0.0, "superconducting_temperature_at_other_mu_star_K": {"0.10": 0, "0.16": 0}, "superconducting_temperature_anisotropic_K": 0.0, "sommerfeld_coefficient_with_phonon_enhancement_mJ_per_K2_per_mol_of_formula_units": 5.3, "states_of_both_spins_at_fermi_level_per_eV_per_atom": 0.58, "plasma_energy_eV": 4.5, "root_mean_square_fermi_speed_1e6_m_per_s": 0.48, "coupling_weighted_logarithmic_mean_phonon_energy_meV": 11, "coupling_weighted_root_mean_square_phonon_energy_meV": 15, "lambda_times_mean_square_phonon_energy_meV2": 64, "phonon_energy_below_which_half_of_lambda_lies_meV": 13, "highest_phonon_energy_meV": 28}, "structure": {"cell": {"a": 3.443, "c": 8.688}, "sites": [["Zr", "2a", 0, 0, 0], ["Pd", "4e", 0, 0, 0.3376]], "relaxed_in": "r²SCAN", "starting_structure": "a calculated one from the Materials Project"}, "ground_state": {"method": "r²SCAN", "program": "dft", "energy_above_hull_meV_per_atom": 12, "magnetic_order": "none"}, "notes_on_the_results": {"notes": ["With an eighth of the points on the mesh for the Fermi surface, λ comes out within 1%. The full mesh's density of states is within 3% of the converged one. The phonons' own mesh wasn't refined. At q = (0.5, 0, 0.5) in the reciprocal axes of the cell that is given, where a distortion would double the primitive cell, the phonons are merely interpolated, so an instability there could be missed."]}, "run_times": {"this_property": ["r²SCAN single point (3 atoms, 200 k-points): 5 s on 4 vCPUs (AMD EPYC).", "r²SCAN relaxation (3 atoms, 864 k-points, 4 steps): 9 s on 4 vCPUs (AMD EPYC).", "r²SCAN relaxation (3 atoms, 4,000 k-points, 4 steps): 7 s on 16 vCPUs (AMD EPYC).", "r²SCAN DFPT electron–phonon coupling with its ground state, Boltzmann resistivity and Eliashberg equations (3 atoms, 864 k-points, 32-point q-mesh, 16,384-point fine k- and q-mesh): 21 min on 16 vCPUs (AMD EPYC).", "Together these used 5.6 vCPU-hours."]}}